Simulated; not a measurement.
{"formula": "Cs2ZnGe3Te8", "space_group": "P2_12_12_1", "property": "relaxed structure and ground state", "method": {"name": "r²SCAN+D4", "program": "dft", "in_general": "The crystal is relaxed with density functional theory in a plane-wave PAW code, using r²SCAN+D4, with spin. That is r²SCAN, a meta-GGA functional, with the D4 correction for dispersion forces. DFT starts from a learned potential's guess (PET-MAD or PET-OMat) where that lies near the starting structure, and from the starting structure too where the guess goes far. A few collinear magnetic orders are tried wherever a moment survives, and the relaxation keeps the starting symmetry unless such an order lowers it. All this is at 0 K, for perfectly ordered crystals, without zero-point energy, spin–orbit coupling or a Hubbard U. D4 adds an attraction between pairs of atoms, whose strength goes by their elements, their numbers of neighbours and their estimated charges, and a term for triples. For many elements the pairs' strength can change abruptly with the number of neighbours, which put steps of up to 40 meV per atom in the energies of their measured crystals as we scaled the cells. Such steps turned up with Be, Na, Mg, K, Ca, Cr, Mn, Fe, Co, Ni, Rb, Sr, Tc, Ru, Pd, In, Sn, Cs, Ba, Eu, Re, Os, Tl and Pb, though seldom with some of them. Smaller ones, of up to about 7 meV per atom, also turned up with some of the other elements, most often Mo and W.", "caveats": ["Spin–orbit coupling, which is left out, may narrow this gap. In our tests on 257 tellurides, pooled over methods from PBE and r²SCAN to hybrids and G₀W₀, it took 0.2 eV off the gap in the median, and up to 0.6."]}, "notes": ["The dispersion term of r²SCAN+D4 can change abruptly with an atom's number of neighbours. As we scaled measured crystals' cells, this put steps of up to 5 meV per atom in the energies of some with Cs. We didn't check this crystal or its elements' references for such a step. One could make its cell and energy wrong."], "values": {"volume_Å3_per_atom": 37.51, "density_g_per_cm3": 4.96, "formation_energy_eV_per_atom": -0.485, "band_gap_eV": 0.78, "least_direct_gap_eV": 0.8, "magnetic_order": "none"}, "structure": {"cell": {"a": 8.221, "b": 13.465, "c": 18.974}, "sites": [["Cs", "4a", 0.2461, 0.1155, 0.4489], ["Cs", "4a", 0.2502, 0.8146, 0.3497], ["Zn", "4a", 0.0106, 0.0004, 0.1535], ["Ge", "4a", 0.0043, 0.5151, 0.8467], ["Ge", "4a", 0.237, 0.5637, 0.5184], ["Ge", "4a", 0.2391, 0.5579, 0.1762], ["Te", "4a", 0.0065, 0.8892, 0.5469], ["Te", "4a", 0.0109, 0.8934, 0.7623], ["Te", "4a", 0.0193, 0.1205, 0.2652], ["Te", "4a", 0.0263, 0.1186, 0.0411], ["Te", "4a", 0.2398, 0.3727, 0.5468], ["Te", "4a", 0.2393, 0.3759, 0.3429], ["Te", "4a", 0.2447, 0.1305, 0.6527], ["Te", "4a", 0.2405, 0.3673, 0.1476]], "relaxed_in": "r²SCAN+D4", "starting_structure": "a measured one from the Crystallography Open Database", "before_relaxation": {"space_group": "P2_12_12_1", "cell": {"a": 8.134, "b": 13.114, "c": 18.826}, "sites": [["Cs", "4a", 0.2474, 0.1158, 0.4498], ["Cs", "4a", 0.2467, 0.8198, 0.3487], ["Zn", "4a", 0.0118, 0.0002, 0.1543], ["Ge", "4a", 0.004, 0.5141, 0.847], ["Ge", "4a", 0.2366, 0.57, 0.517], ["Ge", "4a", 0.2428, 0.5558, 0.1761], ["Te", "4a", 0.0087, 0.8841, 0.5472], ["Te", "4a", 0.0134, 0.8905, 0.7621], ["Te", "4a", 0.0201, 0.1203, 0.268], ["Te", "4a", 0.0296, 0.1245, 0.0426], ["Te", "4a", 0.2394, 0.3754, 0.5457], ["Te", "4a", 0.2402, 0.3736, 0.3427], ["Te", "4a", 0.2434, 0.1342, 0.6518], ["Te", "4a", 0.2457, 0.3614, 0.1473]]}}, "measured": ["Measured at an unlisted temperature: a = 8.134 Å, b = 13.114 Å and c = 18.826 Å (Morris et al., Chemistry of Materials, 2013; COD 4001808). The relaxed volume is 4.6% larger. In the measured cell, the relaxed fractional coordinates put every atom within 0.09 Å of its measured place."], "notes_on_the_results": {"notes": ["Relaxed Cs₂ZnGe₃Te₈: space group P2_12_12_1, 56 atoms in the primitive cell, 37.51 Å³ per atom, 4.96 g/cm³", "Neighbours: Cs1 has 9 Te at 3.87 to 4.17 Å. Cs2 has 11 Te at 3.81 to 4.81 Å, 1 Cs at 4.47 Å and 5 Ge at 4.66 to 5.00 Å [2 more Te at 5.50 to 5.63 Å]. Zn has 4 Te (1 at 2.65, 1 at 2.66 and 2 at 2.67 Å) [ZnTe₄ tetrahedron, angles 100 to 116°]. Ge1, Ge2 and Ge3 have 4 Te at 2.54 to 2.64 Å [GeTe₄ tetrahedron, angles 99 to 116°]. Te1 and Te5 have 2 Ge at 2.62 to 2.64 Å (81 to 100° apart) and 3 Cs at 3.93 to 4.36 Å. Te2 has 2 Ge at 2.60 and 2.64 Å (99° apart) and 3 Cs (1 at 4.07, 1 at 4.12 and 1 at 4.70 Å). Te3 and Te7 have 1 Ge at 2.54 to 2.57 Å, 1 Zn at 2.67 Å (Ge–Te–Zn 97 to 102°) and 2 Cs at 3.81 to 4.06 Å. Te4 has 1 Ge at 2.55 Å, 1 Zn at 2.66 Å (Ge–Te–Zn 98°) and 3 Cs (1 at 4.05, 1 at 4.06 and 1 at 4.17 Å). Te6 has 1 Ge at 2.57 Å, 1 Zn at 2.65 Å (Ge–Te–Zn 106°) and 1 Cs at 4.04 Å. Te8 has 2 Ge at 2.62 and 2.63 Å (81° apart) and 2 Cs at 4.10 and 4.25 Å. The shortest Ge–Ge distance is 3.42 Å and Zn–Ge 3.91 Å.", "Formation energy: −0.485 eV per atom, from bcc Cs (space group Im-3m), hcp Zn (space group P6_3/mmc), Ge (space group Fd-3m) and trigonal Te (space group P3_121).", "Magnetism: no moments survive from a start with parallel spins.", "Band gap (r²SCAN+D4): 0.78 eV, indirect, from Γ to a point near k = (0, 0.31, 0). At their nearest, the two edges' k-points lie 0.15 Å⁻¹ apart. The least direct gap is 0.80 eV, at a point near k = (0, 0.22, 0). Spin–orbit coupling, which is left out, may narrow this gap. In our tests on 257 tellurides, pooled over methods from PBE and r²SCAN to hybrids and G₀W₀, it took 0.2 eV off the gap in the median, and up to 0.6. Here k is in the reciprocal axes of the conventional cell."]}, "run_times": {"this_calculation": ["The learned potential PET-MAD, first guess at the structure, which DFT may not use (56 atoms): 23 s on 4 vCPUs (AMD EPYC).", "r²SCAN+D4 single point, 2 runs (56 atoms): 76 s (6 k-points, spin-polarised) and 98 s (32 k-points) on 16 vCPUs (Intel Xeon).", "r²SCAN+D4 relaxation, 2 runs (56 atoms): 2.0 min (24 k-points, 2 steps) and 6.2 min (12 k-points, 11 steps) on 16 vCPUs (Intel Xeon).", "r²SCAN+D4 single point with band energies, 2 runs (56 atoms, 12 k-points): 79 s (bands at 12 k-points) and 5.5 min (bands at 40 k-points) on 16 vCPUs (AMD EPYC).", "Together these used 4.8 vCPU-hours."]}}